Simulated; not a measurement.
{"formula": "Y2Pd3CuAl4", "space_group": "P-4m2", "property": "orbital make-up of the electronic states", "method": {"name": "r²SCAN, with Löwdin's projections of the states", "program": "our DFT code", "known_error": "In our tests on 61 crystals, our DFT code and VASP agreed within 0.05 eV on a centre and 1 point on a share nine times in ten, but another choice of orbitals often changes a share by 10 to 60% of itself, and typically moves a centre by 0.1 eV, or by 0.3 for an early metal's d and 0.7 for a metal's p."}, "notes": ["Our DFT code projects the states on free atoms' orbitals, made orthogonal by Löwdin's method, and our own script averages over energy, so counts and shares are approximate.", "A shell's centre is the mean energy of the middle 80% of its filled states, over all its element's atoms, and its marks are the means around their 10% and 90% points. Its count includes its share of the bonds, so a formally empty shell has one too.", "Energies are from the Fermi level, and states are counted down to −12 eV, or −17 for Y 4d and Al 3p. A shell may have gaps between its marks, so its centre is a mean and needn't be a level. Weight in a distant band can pull a mark far out, and the centre too.", "Densities of states are of both spins, and are converged to about 5%, except beside narrow peaks and in dips. Those at the Fermi level are averaged over about 0.1 eV, so beside a steep edge they take in its tail.", "The rest of the states lies in shells that aren't named, such as most elements' outer s, or in no orbital, as between the atoms. Most metals' empty p shells aren't projected on, so their neighbours' counts and shares take in part of that weight.", "The d shell of Y is wide enough to take in part of the neighbours' states, so its weight in the filled states and at the Fermi level can be too high."], "values": {"filled_shells": {"Y 4d": {"electrons_per_atom": 1.9, "centre_eV": -2.21, "lower_mark_eV": -5.9, "upper_mark_eV": -0.2}, "Pd 4d": {"electrons_per_atom": 9.3, "centre_eV": -3.86, "lower_mark_eV": -5.0, "upper_mark_eV": -2.6}, "Cu 3d": {"electrons_per_atom": 9.7, "centre_eV": -3.4, "lower_mark_eV": -4.3, "upper_mark_eV": -2.7}, "Al 3p": {"electrons_per_atom": 2.3, "centre_eV": -2.82, "lower_mark_eV": -6.0, "upper_mark_eV": -0.4}}, "states_at_the_fermi_level_per_eV_per_atom": 0.61, "mean_states_per_eV_per_atom_in_ranges_from_the_fermi_level": {"−1.5 to 0 eV": 0.51, "−0.3 to 0 eV": 0.62, "0 to 0.3 eV": 0.58, "0 to 1.5 eV": 0.43}, "shares_at_the_fermi_level_percent": {"Al 3p": 40, "Y 4d": 34, "Pd 4d": 12, "Cu 3d": 2, "the rest": 12}, "states_at_the_fermi_level_per_eV_per_atom_of_its_element": {"Y 4d": 1.05, "Pd 4d": 0.24, "Cu 3d": 0.12, "Al 3p": 0.61}}, "structure": {"cell": {"a": 4.255, "c": 10.039}, "sites": [["Y", "2g", 0, 0.5, 0.2441], ["Pd", "1a", 0, 0, 0], ["Pd", "2g", 0, 0.5, 0.6335], ["Cu", "1b", 0.5, 0.5, 0], ["Al", "1c", 0.5, 0.5, 0.5], ["Al", "1d", 0, 0, 0.5], ["Al", "2g", 0, 0.5, 0.8764]], "relaxed_in": "r²SCAN", "starting_structure": "a calculated one from the Alexandria database"}, "ground_state": {"method": "r²SCAN", "program": "our DFT code", "energy_above_hull_meV_per_atom": 51, "magnetic_order": "none"}, "notes_on_the_results": {"notes": ["Within 1.5 eV of the Fermi level the density of states, per eV and atom and averaged over about 0.1 eV, is highest (0.63) at −0.05 eV. Within 1.5 eV of the Fermi level it is lowest (0.30) at the lower end of that range."]}, "run_times": {"this_property": ["Our DFT code, r²SCAN single point with density of states (10 atoms, 256 k-points, 1,792-point k-mesh for the density of states): 26 s on 16 vCPUs (AMD EPYC)."]}}